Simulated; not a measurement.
{"formula": "RhCu4Zn", "space_group": "C2/m", "property": "electric field gradients and quadrupole couplings", "method": {"name": "r²SCAN", "program": "dft", "known_error": "In our tests on 74 crystals, 83 quadrupole couplings of various elements lay typically 10% from the measured ones, and within 25% four times in five, though small ones can be far off."}, "notes": ["The gradients are for atoms at rest. Vzz is the tensor's principal value of largest size. A coupling is the size of eQVzz/h, for the isotope's tabulated quadrupole moment Q (Stone, IAEA, INDC(NDS)-0833, 2021). A site's number counts its element's sites in the structure's order."], "caution": "Some of these results are doubtful; see the notes after them.", "structure": {"cell": {"a": 7.994, "b": 3.741, "c": 5.103, "beta": 106.67}, "sites": [["Rh", "2a", 0, 0, 0], ["Cu", "4i", 0.3295, 0, 0.666], ["Cu", "4i", 0.3333, 0, 0.1694], ["Zn", "2c", 0, 0, 0.5]], "relaxed_in": "r²SCAN", "starting_structure": "a calculated one from the Alexandria database"}, "values": {"sites": {"Rh": {"Vzz_1e21_V_per_m2": -0.88, "asymmetry": 0.87}, "Cu1": {"Vzz_1e21_V_per_m2": 3.29, "asymmetry": 0.16, "Vzz_axis": "at 39° to its shortest bond (to Zn)", "isotope": "63Cu", "quadrupole_coupling_size_MHz": 17.5, "highest_NQR_line_MHz": 8.79}, "Cu2": {"Vzz_1e21_V_per_m2": 1.68, "asymmetry": 0.72, "Vzz_axis": "at 36° to its shortest bond (to Cu)", "isotope": "63Cu", "quadrupole_coupling_size_MHz": 8.96, "highest_NQR_line_MHz": 4.85}, "Zn": {"Vzz_1e21_V_per_m2": -4.36, "asymmetry": 0.14, "isotope": "67Zn", "quadrupole_coupling_size_MHz": 12.8, "highest_NQR_line_MHz": 3.84}}}, "ground_state": {"method": "r²SCAN", "program": "dft", "energy_above_hull_meV_per_atom": 55, "magnetic_order": "none"}, "notes_on_the_results": {"notes": ["By Löwdin's projections, Cu1's d orbitals hold 9.79 electrons, and dxy + dx²−y² − (dxz + dyz)/2 − dz² is 0.00, with z along the axis of Vzz; Cu2's d orbitals hold 9.78 electrons, and dxy + dx²−y² − (dxz + dyz)/2 − dz² is −0.01, with z along the axis of Vzz. These counts move charge from anions to cations, so they compare only between sites with like neighbours, and to about 0.03 electron. A positive imbalance makes Vzz more positive, but uneven p orbitals, which aren't counted, often outweigh it.", "At Rh and Zn, a coarser mesh of k-points may change the gradient by up to a quarter, or by 0.04 × 10²¹ V/m² where it is small.", "Where the asymmetry is near 1, Vzz's sign and axis say little."]}, "run_times": {"this_property": ["r²SCAN single point with electric field gradients, 2 runs (6 atoms): 21 s (2,800 k-points) and 49 s (6,534 k-points) on 16 vCPUs.", "r²SCAN single point (6 atoms, 1,280 k-points): 52 s on 4 vCPUs (AMD EPYC).", "Together these used 22 vCPU-minutes."]}}